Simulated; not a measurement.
{"formula": "SrCa2Ga3", "space_group": "Cmmm", "property": "orbital make-up of the electronic states", "method": {"name": "r²SCAN, with Löwdin's projections of the states", "program": "our DFT code", "known_error": "In our tests on 61 crystals, our DFT code and VASP agreed within 0.05 eV on a centre and 1 point on a share nine times in ten, but another choice of orbitals often changes a share by 10 to 60% of itself, and typically moves a centre by 0.1 eV, or by 0.3 for an early metal's d and 0.7 for a metal's p."}, "notes": ["Our DFT code projects the states on free atoms' orbitals, made orthogonal by Löwdin's method, and our own script averages over energy, so counts and shares are approximate.", "A shell's centre is the mean energy of the middle 80% of its filled states, over all its element's atoms, and its marks are the means around their 10% and 90% points. Its count includes its share of the bonds, so a formally empty shell has one too.", "Energies are from the Fermi level, and states are counted down to −17 eV. A shell may have gaps between its marks, so its centre is a mean and needn't be a level. Weight in a distant band can pull a mark far out, and the centre too.", "Densities of states are of both spins, and are converged to about 5%, except beside narrow peaks and in dips. Those at the Fermi level are averaged over about 0.1 eV, so beside a steep edge they take in its tail.", "The rest of the states lies in shells that aren't named, such as most elements' outer s, or in no orbital, as between the atoms. Most metals' empty p shells aren't projected on, so their neighbours' counts and shares take in part of that weight.", "The empty d shells of Sr and Ca are projected on for the shares, and not for the counts.", "The d shells of Sr and Ca are wide enough to take in part of the neighbours' states, so their weight at the Fermi level can be too high."], "values": {"filled_shells": {"Ga 4s": {"electrons_per_atom": 1.6, "centre_eV": -5.8, "lower_mark_eV": -6.9, "upper_mark_eV": -3.3}, "Ga 4p": {"electrons_per_atom": 2.7, "centre_eV": -1.35, "lower_mark_eV": -3.8, "upper_mark_eV": -0.3}}, "states_at_the_fermi_level_per_eV_per_atom": 0.47, "mean_states_per_eV_per_atom_in_ranges_from_the_fermi_level": {"−1.5 to 0 eV": 0.66, "−0.3 to 0 eV": 0.49, "0 to 0.3 eV": 0.47, "0 to 1.5 eV": 0.46}, "shares_at_the_fermi_level_percent": {"Ga 4p": 58, "Ca 3d": 21, "Sr 4d": 13, "Ga 4s": 4, "the rest": 4}, "states_at_the_fermi_level_per_eV_per_atom_of_its_element": {"Sr 4d": 0.38, "Ca 3d": 0.3, "Ga 4s": 0.04, "Ga 4p": 0.54}}, "structure": {"cell": {"a": 5.259, "b": 15.811, "c": 3.741}, "sites": [["Sr", "2a", 0, 0, 0], ["Ca", "4i", 0, 0.3344, 0], ["Ga", "2c", 0.5, 0, 0.5], ["Ga", "4j", 0, 0.1746, 0.5]], "relaxed_in": "r²SCAN", "starting_structure": "a calculated one from the Alexandria database"}, "ground_state": {"method": "r²SCAN", "program": "our DFT code", "energy_above_hull_meV_per_atom": 91, "magnetic_order": "none"}, "notes_on_the_results": {"notes": ["Within 1.5 eV of the Fermi level the density of states, per eV and atom and averaged over about 0.1 eV, is highest (0.99) at −1.40 eV. It stays above half of that from −1.73 to −0.12 eV, which reaches beyond those 1.5 eV. Within 1.5 eV of the Fermi level it is lowest (0.40) at +0.55 eV."]}, "run_times": {"this_property": ["Our DFT code, r²SCAN single point with density of states, 2 runs (6 atoms, 490 k-points, 3,042-point k-mesh for the density of states): 21 to 24 s each on 16 vCPUs.", "Of these, the runs added for the analysis of the shells (methods run: r²SCAN) used 6.4 vCPU-minutes.", "Of these, the runs added for the analysis of the Fermi level (methods run: r²SCAN) used 5.6 vCPU-minutes.", "A calculation may also rest on runs that weren't added for it."]}}